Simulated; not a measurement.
{"material": "amorphous Ta₆₁Bi₂₉Al₁₀ oxide", "nominal_atomic_percent": {"Al": 3.22, "Bi": 9.32, "O": 67.85, "Ta": 19.61}, "how_its_cells_were_made": "The learned potential PET-MAD-S 1.6 cooled 6 melts of about 100 atoms (starting temperature 4100 to 4500 K) at 90 to 98 K/ps, with its pressure corrected to DFT's, to 45% of their starting temperature, and then to 300 K in a few ps. VASP, in r²SCAN+rVV10 without spin, then relaxed each glass's atoms and volume at 0 K. Springs kept the hot anions from pairing. So fast a quench leaves more disorder than a real glass has, and the composition may really crystallise or unmix.", "cell": "Number 2 of 6. One cell's values scatter about the glass's.", "atoms_in_the_cell": {"Al": 3, "Bi": 10, "O": 67, "Ta": 19}, "structure": {"method": "A learned potential's quench, last relaxed in r²SCAN+rVV10 by our DFT code.", "cubic_cell_side_angstrom": 11.244, "positions_angstrom": {"Al": [[2.77, 10.96, 1.9], [4.88, 9.29, 2.45], [10.05, 10.38, 3.67]], "Bi": [[0.17, 0.48, 7.45], [7.14, 9.26, 5.11], [8.64, 1.85, 9.87], [2.5, 9.45, 4.81], [5.85, 0.49, 0.31], [10.98, 8.45, 8.55], [3.13, 3.66, 6.38], [6.76, 3.68, 7.35], [8.0, 9.81, 8.87], [0.72, 2.49, 1.2]], "O": [[6.73, 1.8, 8.45], [1.16, 7.24, 9.42], [3.54, 11.17, 0.29], [2.31, 0.96, 3.11], [0.39, 10.58, 4.53], [5.33, 4.78, 9.18], [4.82, 7.72, 1.43], [1.94, 3.6, 10.98], [4.6, 2.5, 2.05], [2.42, 6.01, 7.29], [4.06, 4.84, 0.8], [2.01, 3.81, 2.64], [6.68, 7.22, 5.64], [1.86, 8.46, 7.04], [4.8, 2.54, 7.08], [10.05, 6.02, 3.58], [3.54, 0.15, 7.69], [4.93, 5.5, 3.39], [6.66, 1.77, 3.61], [7.48, 6.23, 8.12], [5.12, 0.46, 5.49], [4.78, 5.17, 6.11], [10.82, 2.49, 10.53], [5.09, 0.03, 9.5], [7.65, 11.09, 10.42], [2.08, 8.17, 0.46], [10.28, 9.39, 2.23], [8.04, 2.4, 6.14], [6.58, 10.41, 7.35], [10.88, 6.73, 6.91], [9.54, 4.68, 6.39], [3.44, 6.36, 10.17], [2.34, 6.19, 2.26], [8.93, 3.16, 3.75], [11.22, 7.15, 1.76], [4.56, 2.43, 10.51], [10.41, 0.93, 2.93], [1.16, 10.64, 1.2], [8.1, 1.67, 1.14], [8.85, 7.92, 0.73], [6.48, 6.22, 11.14], [4.74, 7.51, 8.26], [6.27, 9.63, 1.29], [9.56, 7.08, 9.2], [8.59, 4.0, 8.84], [1.9, 1.36, 5.87], [5.38, 8.69, 4.02], [4.68, 11.14, 2.65], [3.04, 9.35, 2.68], [0.96, 8.04, 4.52], [6.71, 8.39, 10.03], [2.72, 9.37, 9.34], [9.54, 0.4, 8.54], [1.66, 1.12, 9.41], [2.7, 3.67, 8.66], [1.24, 5.36, 4.68], [11.18, 4.81, 8.96], [0.17, 3.04, 4.41], [8.34, 10.99, 3.68], [0.08, 2.56, 7.65], [9.25, 8.7, 4.31], [10.98, 4.3, 1.64], [10.35, 1.16, 5.68], [3.36, 7.38, 5.18], [4.05, 3.05, 4.4], [10.81, 9.4, 10.51], [7.48, 7.29, 2.64]], "Ta": [[0.37, 9.01, 0.85], [4.91, 1.37, 3.84], [0.84, 1.27, 4.37], [9.68, 3.02, 5.49], [9.56, 5.48, 8.19], [5.36, 0.67, 7.53], [3.85, 4.02, 10.22], [3.85, 4.07, 2.64], [6.1, 6.6, 9.25], [5.05, 6.59, 4.95], [1.23, 6.78, 5.91], [2.79, 7.5, 8.49], [7.0, 7.85, 0.77], [0.85, 3.2, 9.29], [9.38, 7.58, 2.73], [3.31, 6.84, 0.8], [0.54, 5.5, 2.81], [8.49, 1.51, 2.9], [3.12, 11.14, 9.59]]}}, "density": {"method": "The volume that VASP's r²SCAN+rVV10 gave after the learned potential's quench.", "known_error": "It was 4% from the measured density (root mean square) in 45 oxide glasses and dense films.", "g_per_cm3": 7.8}, "thermal_conductivity": {"method": "Calculated by the harmonic theory of Allen and Feldman, in r²SCAN+rVV10 without spin, by our plane-wave PAW DFT code. That relaxed the cell's atoms again at its volume, to 0.003 eV/Å, and found its force constants by perturbation theory, at 500 eV and Γ. They were interpolated to 4×4×4 wavevectors, with the long-ranged forces of the Born charges. A mode's diffusivity sums its couplings to the others by the heat flux, and we gave that sum's delta function a Gaussian's standard deviation of 1.1 meV, which is four spacings of the lower half of the modes. The modes have Bose–Einstein statistics, and the structure is frozen at every temperature. Anharmonicity, the long free paths of sound waves, any electrons' heat and a film's interfaces are left out.", "known_error": "It usually reads low, and it failed its check on films. For about 55 bulk oxide glasses at room temperature, it gave a median 0.8 of the measured value, and 0.65 to 1.1 for eight in ten. About a quarter of those were measured as diffusivities, which we multiplied by our own heat capacities. For 19 oxide and nitride films the median was 0.8 too, but that range was 0.5 to 1.6, and it predicted the changes between one laboratory's films no better than assuming none. In–Zn and In–Ga–Zn oxides read 0.45 to 0.75, and no oxide of Hf or Zr could be checked. Other temperatures are nearly unchecked, and the cold values can be much lower still, as Si₃N₄'s was at 100 K.", "cautions": ["Some of these results are doubtful; see the notes after them."], "at_300_k_w_per_m_k": 0.563, "along_x_y_and_z_at_300_k_w_per_m_k": [0.591, 0.537, 0.562], "by_temperature_w_per_m_k": {"100 K": 0.293, "150 K": 0.391, "200 K": 0.466, "250 K": 0.522, "300 K": 0.563, "400 K": 0.617, "500 K": 0.648, "600 K": 0.667}, "notes_on_the_results": {"cautions": ["In this cell, some interpolated modes away from Γ are imaginary, and are left out."]}}, "dielectric_response": {"method": "Perturbation theory in r²SCAN+rVV10 by our DFT code, on a shifted 2×2×2 mesh, with the ions' part from the harmonic modes at Γ. One soft mode can dominate that part in a cell.", "known_error": "These weren't themselves checked against measurements. In 356 oxide cells both constants were a median 2% above those of a method in VASP, whose static constant erred by about 25% against measured oxides. That one was 1.6 to 1.8 times too high for five of nine films with much La or Zr, and only 0.4 to 0.6 of the four highest measured constants, those of Nb₂O₅, SrTa₂O₆, LaLuO₃ and a bismuth borate.", "electronic_dielectric_constant": 4.46, "static_dielectric_constant": 23.2, "mean_born_charges_e": {"Al": 3.16, "Bi": 4.37, "O": -2.43, "Ta": 5.77}}, "run_times": ["r²SCAN+rVV10 relaxation, perturbation theory with a field and Allen–Feldman sums in our DFT code (99 atoms): 612 s on 16 vCPUs (AMD EPYC)."]}